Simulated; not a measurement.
{"formula": "SrInPaO5", "space_group": "C2/c", "property": "band gap", "method": {"name": "HSE06, without phonons or spin–orbit coupling, but for the values that name the coupling", "program": "dft", "known_error": "In our three tests on gaps that end in an empty f level, HSE06 without spin–orbit coupling lay 0 to 1.1 eV above the measured optical gap."}, "notes": ["The change that spin–orbit coupling makes to the gap is from HSE06 made self-consistent with it.", "Coordinates of k are in the reciprocal axes of the conventional cell.", "The remaining notes are on the crystal's structure and ground state.", "Few compounds of Pa have been made, so a missing competing phase is likelier than usual."], "structure": {"cell": {"a": 7.31, "b": 10.062, "c": 8.061, "beta": 113.85}, "sites": [["Sr", "4e", 0, 0.3283, 0.25], ["In", "4e", 0, 0.681, 0.25], ["Pa", "4a", 0, 0, 0], ["O", "4e", 0, 0.0799, 0.25], ["O", "8f", 0.1091, 0.2017, 0.6042], ["O", "8f", 0.1896, 0.4556, 0.9214]], "relaxed_in": "r²SCAN", "starting_structure": "a calculated one from the Alexandria database"}, "values": {"band_gap_eV": 4.35, "gap_type": "indirect", "valence_top_at": "zone-boundary point k = (0, 1, 0)", "conduction_bottom_at": "Γ", "least_direct_gap_eV": 4.51, "least_direct_gap_at": "Γ", "band_gap_with_spin_orbit_eV": 4.14, "least_direct_gap_with_spin_orbit_eV": 4.25}, "ground_state": {"method": "r²SCAN", "program": "dft", "energy_above_hull_meV_per_atom": 138, "band_gap_eV": 3.31, "band_gap_with_spin_orbit_eV": 3.1, "magnetic_order": "none"}, "run_times": {"this_property": ["HSE06 single point with band energies, 2 runs (16 atoms): 36 s (18 k-points, bands at 1 k-point) and 2.0 min (3×3×3 k-mesh, bands at 6 k-points) on 16 vCPUs (Intel Xeon).", "HSE06+SOC single point with band energies (16 atoms, 18 k-points, bands at 1 k-point): 6.1 min on 16 vCPUs (Intel Xeon).", "Together these used 2.3 vCPU-hours."]}}